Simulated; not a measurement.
{"formula": "IrSbTe", "space_group": "P2_13", "property": "point defect", "of": {"defect": "Br on Te's site"}, "method": {"name": "DD-RSH-CAM supercell at one k-point, with the atoms held where r²SCAN left them after a search in PBEsol, and corrected for its size", "program": "VASP 6.6.1, with our DFT code for the band gap and the permittivities, and pydefect 0.10.1 for the correction", "known_error": "Seventeen donors' levels were 0.19 eV from measured ones on average, but the six deeper than 0.1 eV were 0.4 off and the worst 1.7."}, "notes": ["Charges from +1 to −1 were calculated, in a supercell of 48 atoms whose images lie 11.2 Å apart. There, at one mean-value k-point, away from Γ, VASP relaxed eight defect structures with PBEsol, and then, with r²SCAN, the best at each charge that the defect held. A relaxation stops, often at its first step in the second functional, once it is predicted to gain under 4 meV more in the first or 8 meV in the second, and that gain is counted. One that runs out of steps may have up to 50 meV left. The size correction (after Kumagai and Oba) uses a static permittivity of 23.", "Only the nearest neighbours are listed, so longer bonds may be left out.", "A shallow level's depth isn't the hybrid's own, since the model takes its mass and permittivity from the study in r²SCAN."], "caution": "Some of these results are doubtful; see the notes after them.", "values": {"host_band_gap_eV": 1.04, "stable_charges": [1, 0], "further_charges_may_be_stable": true, "transition_levels": [{"charges": "+1/0", "above_valence_band_eV": 1.01, "below_conduction_band_eV": 0.03, "kind": "shallow donor"}]}, "structure": {"cell": {"a": 6.448}, "sites": [["Ir", "4a", 0.0021, 0.0021, 0.0021], ["Sb", "4a", 0.6268, 0.6268, 0.6268], ["Te", "4a", 0.3749, 0.3749, 0.3749]], "relaxed_in": "r²SCAN", "starting_structure": "a calculated one from the Materials Project"}, "ground_state": {"method": "r²SCAN", "program": "our DFT code", "energy_above_hull_meV_per_atom": 0, "magnetic_order": "none"}, "notes_on_the_results": {"notes": ["VASP then ran DD-RSH-CAM on two of the defect's structures and on the perfect cell, with the atoms held. Those are the states that were stable in r²SCAN or might become so, and the hybrid hasn't tested any other charge. The valence-band top is the perfect cell's highest level, moved by r²SCAN's step from its k-point to the true top, and the gap of 1.0 eV is DD-RSH-CAM's by our DFT code. These values leave out spin–orbit coupling, which narrows the ground state's gap by 0.03 eV. DD-RSH-CAM's share of exact exchange falls from 100% at short range to 6% at long range, which is the inverse of the crystal's electronic permittivity, and is half way between at 0.4 Å. Where a band edge is made of d levels whose shell isn't full, DD-RSH-CAM's gap can be far too wide: by 1 to 3 eV in the monoxides from MnO to NiO (Liu et al., 2020, J. Phys.: Condens. Matter 32, 015502). In our tests it is 0.7 eV too wide in TiO₂, whose shell is empty, and in LiCoO₂, whose cobalt has no moment, it is 6.5 eV where HSE06 gives 4.2.", "As the Fermi level rises through the gap, the defect's charge goes from +1 to 0. (+1/0) is shallow: no deeper state of its electron was found, and a hydrogen-like model with a calculated band mass of 1.1 free-electron masses binds it by roughly 0.028 eV. No negative state was found to be stable in the gap.", "Counting from the valence-band top, the study from r²SCAN's energies, in HSE06's gap of 1.3 eV, has (+1/0) shallow, about 0.028 eV from the conduction-band bottom by a hydrogen-like model.", "At a charge of +1, it has 3 Ir at 2.70 to 2.72 Å and 1 Sb at 2.88 Å, where Te had 3 Ir at 2.69 Å and 1 Sb at 2.81 Å.", "In DD-RSH-CAM some of the charge is in a band at a charge of 0, so that state is left out.", "This method can miss carriers that trap themselves on low-spin Co in its oxides, so it may miss one on Ir here, and a shallow level may in truth be deep. At a charge of −1 the extra electrons spread widely from each of the search's usual starting structures that settled in PBEsol, whose conduction band lies too low. So four distorted starting structures were relaxed again at a k-point where that band lies 0.11 eV higher. None gave a settled structure with those electrons localised in the gap. A DX centre isn't ruled out.", "These further numbers aren't settled. A state at a charge of 0 isn't counted, since some of the charge is in a band. If it is counted, then by DD-RSH-CAM's own states, at +1 and 0, (+1/0) lies 0.03 eV below the conduction-band bottom. The energy of so spread an electron depends on the cell. At its one k-point, the perfect crystal's lowest empty level lies 0.24 eV above the conduction-band bottom, and the electron gains up to 0.11 eV by exchange with itself.", "Another form of this crystal is 4 meV per atom lower, so this one may be unstable to a distortion that this supercell can't hold.", "The remaining notes are on the crystal's structure and ground state.", "Without spin–orbit coupling, a narrow gap in r²SCAN of a compound of Sb, Te, Hg or Tl can be too wide as well as too narrow."]}, "run_times": {"this_property": ["Our DFT code, r²SCAN DFPT permittivity and Born charges with their ground state (12 atoms, 5×5×5 k-mesh, further k-points of its own for the field's response): 26 s on 16 vCPUs (AMD EPYC).", "Our DFT code, RPA@r²SCAN dielectric matrix at one q-point with its ground state (12 atoms, 4 k-points, 1,118 empty bands, 150 eV screening cutoff): 27 s on 16 vCPUs (AMD EPYC).", "Our DFT code, DD-RSH-CAM single point (12 atoms, 54 k-points): 61 s on 16 vCPUs (AMD EPYC).", "Our DFT code, DD-RSH-CAM's screened stand-in single point with band energies (12 atoms, 54 k-points, bands at 3 k-points): 1.9 min on 16 vCPUs (AMD EPYC).", "Our DFT code, r²SCAN single point (12 atoms, 32 k-points): 9 s on 4 vCPUs (AMD EPYC).", "Our DFT code, HSE06 single point with band energies (12 atoms, 54 k-points, bands at 3 k-points): 92 s on 16 vCPUs (AMD EPYC).", "Our DFT code, r²SCAN single point with band energies (12 atoms, 5×5×5 k-mesh, bands at 4 k-points): 13 s on 4 vCPUs (AMD EPYC).", "Our DFT code, r²SCAN DFPT Γ-point phonons, permittivity and Born charges with their ground state (12 atoms, 5×5×5 k-mesh, further k-points of its own for the field's response): 53 s on 16 vCPUs (AMD EPYC).", "pydefect, finite-size charge corrections, 8 runs: 2 to 3 s each on 4 vCPUs, summing to 22 s.", "Its runs, timed or not, include those on the perfect crystal, and the semilocal search for the defect's structures."]}}